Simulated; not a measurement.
{"formula": "Na2CeCuF8", "space_group": "P-1", "property": "band gap", "method": {"name": "HSE06, without phonons or spin–orbit coupling", "program": "dft", "known_error": "In our tests on 44 magnetic insulators of 3d metals, HSE06 missed the measured gap, mostly an edge of absorption, by 0.7 eV on average, and was usually too wide."}, "notes": ["The least direct gap is taken within one spin.", "Excitations within a partly filled d shell can absorb light far below this gap.", "Coordinates of k are in the reciprocal axes of the conventional cell.", "The remaining notes are on the crystal's structure and ground state.", "r²SCAN can choose the wrong magnetic order, or give one to a crystal that really has none."], "caution": "The crystal's structure or ground state is in some doubt; see the notes after the results.", "values": {"band_gap_eV": 3.04, "gap_type": "indirect", "valence_top_at": "zone-boundary point k = (0, 0.5, 0.5)", "conduction_bottom_at": "zone-boundary point k = (0.5, 0, 0)", "least_direct_gap_eV": 3.1, "least_direct_gap_at": "zone-boundary point k = (0.5, 0, 0.5)", "sizes_of_the_largest_moments_within_atomic_spheres_μB": {"Cu": 0.81}}, "structure": {"cell": {"a": 3.88, "b": 5.261, "c": 7.889, "alpha": 86.22, "beta": 89.83, "gamma": 87.81}, "sites": [["Na", "2i", 0.491, 0.4623, 0.2841], ["Ce", "1a", 0, 0, 0], ["Cu", "1b", 0, 0, 0.5], ["F", "2i", 0.0187, 0.3307, 0.8262], ["F", "2i", 0.0256, 0.1462, 0.2714], ["F", "2i", 0.3646, 0.766, 0.4683], ["F", "2i", 0.4956, 0.7785, 0.9507]], "relaxed_in": "r²SCAN", "starting_structure": "a calculated one from the Alexandria database"}, "ground_state": {"method": "r²SCAN", "program": "dft", "energy_above_hull_meV_per_atom": 36, "band_gap_eV": 0.84, "magnetic_order": "ferromagnetic", "kind_of_order_is_decided_in_this_method": false}, "notes_on_the_results": {"notes": ["Both edges belong to the majority spin.", "The remaining notes are on the crystal's structure and ground state.", "The magnetic order is undecided, since the lowest states are too close to rank with confidence."]}, "run_times": {"this_property": ["HSE06 single point with band energies (12 atoms, 48 k-points, bands at 1 k-point, spin-polarised): 72 s on 16 vCPUs (AMD EPYC)."]}}